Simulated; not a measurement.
{"formula": "Y2Ru3Al", "space_group": "P6_3/mmc", "property": "optical response and colour of a metal", "method": {"name": "r²SCAN", "program": "dft", "known_error": "In our tests on 21 metals, its reflectance near 633 nm missed the measured one by 4 percentage points in the median, but by 19 to 28 in copper, TiN and AuAl₂, and in an earlier test by 38 in VN."}, "notes": ["The spectrum is that of independent particles, without local fields or spin–orbit coupling. The free electrons' damping isn't calculated, but taken as 0.1 eV. The transitions between bands are smeared by 0.1 eV, and their lifetimes, which would smooth peaks and dips, are left out.", "A reflectance is a flat surface's at normal incidence, and the colour is that of its mirror reflection in daylight. They and ε are means over polarisations. The film is free-standing and has that mean ε, and the sunlight is AM1.5G. The sphere is far smaller than the wavelength, and a value for a range is a mean over photon energy.", "These are the figures of the magnetic order that is given, and can change much with that order. The plasma energy and colour can be far off if the moments are false.", "The lowest plasmon is taken as the first energy at which ε₁ rises through zero with an ε₂ under 2, or under 5 if that zero is sharp. The strongest peak of energy loss can lie far higher. Over 8 eV ε₁ often grazes zero, so the plasmon can be many eV wide, and another zero could have counted. Its energy hasn't been tested against measurement.", "The remaining notes are on the crystal's structure and ground state.", "r²SCAN can give a metal moments that are too large, or that the real one lacks, and can choose the wrong order."], "caution": "The crystal's structure or ground state is in some doubt; see the notes after the results.", "values": {"unscreened_plasma_energy_of_free_electrons_eV": 3.56, "least_unscreened_plasma_energy_over_polarisations_eV": 3.09, "polarisation_of_plasmon_and_onset": "across c", "lowest_plasmon_eV": 14.9, "interband_onset_eV": null, "reflectance_percent": {"450 nm": 58, "550 nm": 58, "633 nm": 58, "650 nm": 59}, "permittivity_at_633_nm": {"ε1": -2.8, "ε2": 21}, "interband_ε2": {"0.5 eV": 76, "0.75 eV": 56, "1 eV": 50, "1.25 eV": 41, "1.5 eV": 34, "2 eV": 21, "3 eV": 17, "5 eV": 6.9}, "plasmonic_quality_−ε1/ε2_at_633_nm": 0.13, "colour_CIELAB": {"L*": 81, "a*": -1, "b*": 0, "C*": 1}, "sunlight_absorbed_by_an_opaque_piece_percent": 37, "daylight_through_a_10_nm_film_percent": 19, "width_of_hyperbolic_range_eV": 0.0, "absorption_of_a_small_sphere_in_water_um2_per_um3": {"400 to 700 nm": 13, "700 to 1350 nm": 4.0}, "mean_interband_ε2_from_800_to_2500_nm": 50}, "structure": {"cell": {"a": 5.427, "c": 8.484}, "sites": [["Y", "4f", "1/3", "2/3", 0.0663], ["Ru", "6h", 0.8294, 0.6588, 0.25], ["Al", "2a", 0, 0, 0]], "relaxed_in": "r²SCAN", "starting_structure": "a calculated one from the Open Quantum Materials Database"}, "ground_state": {"method": "r²SCAN", "program": "dft", "energy_above_hull_meV_per_atom": 0, "magnetic_order": "ferromagnetic"}, "notes_on_the_results": {"notes": ["The free electrons' plasma energy is 3.56 eV (3.8 across c and 3.1 along c). The plasmon is given for light polarised across c, where the crystal conducts best. That polarisation's ε₁ first rises through zero at 0.86 eV, but with an ε₂ of 55 that is too damped to count as a plasmon. The lowest zero that is sharp, or has little loss, is the plasmon at 14.90 eV.", "For light polarised across c, the ε₂ of the transitions between bands is already over 1 at 0.3 eV, the lowest energy that is looked at, so no onset is given. A clear window, in which it stays under 1 just above the plasmon, is looked for only where the plasmon lies under 5 eV.", "At 633 nm, by axis, ε is −7.0 + 22i across c and 5.6 + 21i along c. Depending on the polarisation, it reflects 62% across c and 51% along c, a contrast of 11 points.", "The absorption of a small sphere of it in water has no strong, clear peak between 0.5 and 5 eV, but rises to 75 μm² per μm³ by 5 eV. The sphere's plasmon needs ε₁ near −3.5 and a small ε₂.", "From 1.70 eV to 2.42 eV, ε₁ is negative for one polarisation and positive for another, and that is the widest of several such stretches. But to count as hyperbolic it has to be larger in size than ε₂ in both, and no such range is 0.05 eV wide. Within that stretch it comes nearest at 2.00 eV, where ε is −6.4 + 21i across c and 6.6 + 21i along c.", "The remaining notes are on the crystal's structure and ground state.", "The ground state leaves out spin–orbit coupling, which is strong on Ru, and can change or remove the moments, and with them the order and any gap."]}, "run_times": {"this_property": ["r²SCAN single point with independent-particle optics (12 atoms, 486 k-points, 191 bands, k·p interpolation between the k-points, spin-polarised): 75 s on 16 vCPUs (AMD EPYC)."]}}